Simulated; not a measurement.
{"formula": "PaSiO4", "space_group": "I4_1/amd", "property": "magnetic ground state among collinear orders", "method": {"name": "r²SCAN", "program": "dft", "known_error": "On compounds of Ce, Yb and the actinides in our tests, it told rightly whether a magnet has a net moment or is an antiferromagnet in 29 of 41, and gave moments to 30 of 43 that have no magnetic order. Its competing phases and elements may have used any of our builds. Put on one zero, their energies agreed within 0.13 meV per atom in nine of ten, but about one magnetic run in fifty ended in another state."}, "notes": ["The moments are spins alone, and a site's is that within a sphere whose radius is about 0.4 of its atom's shortest bond.", "The values with spin–orbit coupling rest on a further run, with no atom moved and the spins started along c. All the others leave it out.", "Few compounds of Pa have been made, so a missing competing phase is likelier than usual.", "A partly filled 5f shell has several states in r²SCAN, and a calculation can end in one that is up to 0.1 eV per atom above the lowest, with another gap and another ranking of the magnetic orders.", "The moments on protactinium are the spins alone, without the orbital moment, which opposes the spin and is usually as large or larger. The real moments on protactinium, and their order, may be quite different, or they may vanish.", "The fillings of the 5f orbitals in these states weren't compared, so some of the difference between them may not be a coupling of the spins.", "r²SCAN puts the filled 5f levels of protactinium too high and the empty ones too low, so the real gap may be much wider than r²SCAN's, as it was by 1.5 to 2 eV in our tests of three dioxides."], "caution": "Some of these results are doubtful; see the notes after them.", "values": {"magnetic_order": "antiferromagnetic", "kind_of_order_is_decided_in_this_method": true, "net_moment_μB_per_formula_unit": 0.0, "site_moments_μB": {"Pa": [0.82, -0.82]}, "with_spin_orbit": {"sizes_of_spin_moments_μB": {"Pa": 0.75}}, "without_it_on_the_same_k_points": {"sizes_of_spin_moments_μB": {"Pa": 0.82}}, "list_of_orders": [{"order": "the ground state's order (spins opposed in half of the Pa–Pa pairs at 3.85 Å, half at 5.89 Å and all at 7.03 Å)", "energy_meV_per_magnetic_atom": -75}, {"order": "spins opposed in 1/4 of the Pa–Pa pairs at 3.85 Å, 7/12 at 5.89 Å and half at 7.03 Å", "energy_meV_per_magnetic_atom": -0.4}, {"order": "parallel spins", "energy_meV_per_magnetic_atom": 0}, {"order": "spins opposed in 3/4 of the Pa–Pa pairs at 3.85 Å, 5/12 at 5.89 Å and half at 7.03 Å", "energy_meV_per_magnetic_atom": 1.0}, {"order": "spins opposed in all of the Pa–Pa pairs at 3.85 Å, 1/3 at 5.89 Å and none at 7.03 Å", "energy_meV_per_magnetic_atom": 12.4}]}, "structure": {"origin_choice": 2, "cell": {"a": 7.05, "c": 6.314}, "sites": [["Pa", "4a", 0, 0.75, 0.125], ["Si", "4b", 0, 0.25, 0.375], ["O", "16h", 0, 0.0719, 0.2089]], "relaxed_in": "r²SCAN", "starting_structure": "a guess, made by putting other elements into another crystal's structure, and relaxing or resizing it with learned potentials"}, "ground_state": {"method": "r²SCAN", "program": "dft", "energy_above_hull_meV_per_atom": 13}, "notes_on_the_results": {"notes": ["By their coarse meshes of k-points, the list's energies can be several meV off.", "Spins are opposed in half of the Pa–Pa pairs at 3.86 Å. The spins form (110) layers 2.5 Å apart, two up and two down.", "This is the lowest state found from eight collinear starts. The list's distances and energies, per Pa, are from rougher runs with fewer k-points, on the structure relaxed from parallel spins. With the two compared states relaxed and with the full k-points, this state lies 80 meV per Pa below parallel spins. The list leaves out further states, from +5.4 up. In the list, the state at 0 is a metal."]}}